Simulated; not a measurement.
{"formula": "BaNiZr2N4", "space_group": "Cmcm", "property": "plasma frequency and Fermi velocity", "method": {"name": "r²SCAN", "program": "The DFT code and BoltzTraP2 26.3.1", "known_error": "In our tests on 28 metals, its plasma frequencies missed the measured ones by 13% in the median and were mostly too high, most of all in the magnets Fe and FeSn, at 1.7 and 2.6 times the measured."}, "notes": ["BoltzTraP2 interpolated the bands from 430 irreducible k-points. The sums over the Fermi surface are at 300 K, without spin–orbit coupling. The plasma frequency is Drude's, unscreened. All electrons are taken to have one mean free path λ, which isn't calculated. Correlations that make electrons heavier are left out.", "These are the figures of the magnetic order that is given, and can change much with that order.", "The remaining notes are on the crystal's structure and ground state.", "r²SCAN can give a metal moments that are too large, or that the real one lacks, and can choose the wrong order."], "caution": "Some of these results are doubtful; see the notes after them.", "structure": {"cell": {"a": 3.353, "b": 11.36, "c": 11.431}, "sites": [["Ba", "4c", 0, 0.0975, 0.25], ["Ni", "4c", 0, 0.8279, 0.25], ["Zr", "8f", 0, 0.3639, 0.0515], ["N", "4a", 0, 0, 0], ["N", "4c", 0, 0.4093, 0.25], ["N", "8f", 0, 0.2551, 0.602]], "relaxed_in": "r²SCAN", "starting_structure": "a calculated one from the Alexandria database"}, "values": {"plasma_frequency_eV": 1.77, "rms_fermi_velocity_1e5_m_per_s": 3.63, "resistivity_times_mean_free_path_1e-16_ohm_m2": 57.9, "lowest_plasma_frequency_eV": 0.71, "highest_plasma_frequency_eV": 2.88, "resistivity_times_mean_free_path_along_best_axis_1e-16_ohm_m2": 22.6, "resistivity_times_mean_free_path_along_worst_axis_1e-16_ohm_m2": 320}, "ground_state": {"method": "r²SCAN", "program": "dft", "energy_above_hull_meV_per_atom": 37, "magnetic_order": "antiferromagnetic"}, "notes_on_the_results": {"notes": ["The plasma frequency is 2.88 eV along a, 0.82 along c and 0.71 along b, with a root mean square of 1.77. On their own k-mesh, these sums have 0.12 states per eV and atom at the Fermi level.", "The resistivity times λ is 22.6 × 10⁻¹⁶ Ω m² along a, 229 along c and 320 along b, with a harmonic mean of 57.9.", "Its free electrons move almost only along one direction. Such a metal often opens a gap by a Peierls distortion, which needs a larger cell or less symmetry than the relaxation allows.", "The remaining notes are on the crystal's structure and ground state.", "Without a U, r²SCAN may turn an insulating nitride with moments into a metal: in our tests HSE06 opened a gap of over 0.3 eV in 12 of 40 such metals."]}, "run_times": {"this_property": ["r²SCAN single point with band energies, 5 runs (16 atoms, 576 k-points, spin-polarised): from 32 s (bands at 68 k-points) to 1.8 min (bands at 320 k-points) on 16 vCPUs, summing to 6.2 min.", "BoltzTraP2, band interpolation and Boltzmann transport, 3 runs (16 atoms, 10 bands): from 3 s (68 irreducible k-points) to 4 s (430 irreducible k-points) on 4 vCPUs (AMD EPYC), summing to 10 s.", "Together these used 1.7 vCPU-hours."]}}